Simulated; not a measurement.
{"formula": "Sr2H3I", "space_group": "P-3m1", "property": "spin–orbit splittings at the band edges", "method": {"name": "r²SCAN with spin–orbit coupling", "program": "dft", "known_error": "In our tests on 11 semiconductors with no atom heavier than tellurium, r²SCAN's split-off energies were typically 5% under the measured ones (in Carrier and Wei, arXiv:cond-mat/0403409), while its gaps are usually too narrow, and its spin splittings have had only one test against measurement (Sakano et al., arXiv:1205.3005)."}, "notes": ["The bands, and so the gap, were made self-consistent with spin–orbit coupling, with no atom moved.", "The crystal has an inversion, which with time reversal keeps every level twofold, so no band's spins are split.", "Coordinates of k are in the reciprocal axes of the conventional cell.", "The remaining notes are on the crystal's structure and ground state.", "The gap in r²SCAN is typically 20 to 30% too narrow, by our tests."], "structure": {"cell": {"a": 4.237, "c": 7.672}, "sites": [["Sr", "2d", "1/3", "2/3", 0.1785], ["H", "1a", 0, 0, 0], ["H", "2d", "1/3", "2/3", 0.8568], ["I", "1b", 0, 0, 0.5]], "relaxed_in": "r²SCAN", "starting_structure": "a calculated one from the Materials Project"}, "values": {"r²SCAN_gap_without_the_coupling_eV": 2.65, "r²SCAN_gap_with_the_coupling_eV": 2.65, "valence_top_at": "A", "conduction_bottom_at": "near k = (0.18, 0.18, 0.5)", "valence_spin_splitting_meV": 0, "valence_spin_splitting_coefficient_α_eV_Å": 0, "conduction_spin_splitting_meV": 0, "conduction_spin_splitting_coefficient_α_eV_Å": 0}, "ground_state": {"method": "r²SCAN", "program": "dft", "energy_above_hull_meV_per_atom": 2, "magnetic_order": "none"}, "notes_on_the_results": {"notes": ["Without the coupling, neither edge is a threefold level that lies clear of the other bands, so no split-off energy is given."]}, "run_times": {"this_property": ["r²SCAN+SOC single point with band energies (6 atoms, 81 k-points, with a search for the band edges over many further k-points): 5 s on 16 vCPUs (AMD EPYC)."]}}